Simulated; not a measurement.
{"formula": "BiCoSe", "space_group": "P2_13", "property": "point defect", "of": {"defect": "O on Se's site"}, "method": {"name": "HSE06 supercell at one k-point, with the atoms held where r²SCAN left them after a search in PBEsol, and corrected for its size", "program": "VASP 6.6.1, with our DFT code for the band gap and the permittivities, and pydefect 0.10.1 for the correction"}, "notes": ["Charges from +2 to −2 were calculated, in a supercell of 48 atoms whose images lie 10.6 Å apart. There, at one mean-value k-point, away from Γ, VASP relaxed 19 defect structures with PBEsol, and then, with r²SCAN, the best at each charge that the defect held. A relaxation stops, often at its first step in the second functional, once it is predicted to gain under 4 meV more in the first or 8 meV in the second, and that gain is counted. One that runs out of steps may have up to 50 meV left. The size correction (after Kumagai and Oba) uses a static permittivity of 35, from our DFT code's perturbation theory with r²SCAN. That functional gives this crystal a direct gap of only 0.54 eV, so the permittivity is a rough one, from a coarse k-mesh that avoids the points of high symmetry.", "An electron that might trap itself beside it wasn't sought. Only the nearest neighbours are listed, so longer bonds may be left out.", "HSE06 may make the gap of a non-magnetic compound of Co far too wide, as it does pyrite's by over 1 eV, so levels may lie nearer one edge or both than is given.", "The remaining notes are on the crystal's structure and ground state.", "Without spin–orbit coupling, the gap in r²SCAN of a compound of Pb, Bi or Po can be far wider than the real one, as it is in PbTe and Bi₂Te₃.", "With spin–orbit coupling a gap in r²SCAN is usually too narrow, so it needn't be nearer the real one than the gap without.", "r²SCAN puts the magnetic metals Cr, Fe and Co too low in energy beside many of their compounds, so this crystal's energy above the hull may be too high."], "caution": "Some of these results are doubtful; see the notes after them.", "values": {"host_band_gap_eV": 0.82, "stable_charges": null, "transition_levels": [{"charges": "+1/0", "above_valence_band_eV": null, "below_conduction_band_eV": null}]}, "structure": {"cell": {"a": 6.133}, "sites": [["Bi", "4a", 0.3658, 0.3658, 0.3658], ["Co", "4a", 0.0172, 0.0172, 0.0172], ["Se", "4a", 0.6257, 0.6257, 0.6257]], "relaxed_in": "r²SCAN", "starting_structure": "a calculated one from the Alexandria database"}, "ground_state": {"method": "r²SCAN", "program": "our DFT code", "energy_above_hull_meV_per_atom": 115, "magnetic_order": "none"}, "notes_on_the_results": {"notes": ["VASP then ran HSE06 on three of the defect's structures and on the perfect cell, with the atoms held. Those are the states that were stable in r²SCAN or might become so, and the hybrid hasn't tested any other charge. The valence-band top is the perfect cell's highest level, moved by r²SCAN's step from its k-point to the true top, and the gap of 0.8 eV is HSE06's by our DFT code. These values leave out spin–orbit coupling, which narrows the ground state's gap by 0.11 eV.", "As the Fermi level rises through the gap, the defect's charge seems to go from +1 to 0. (+1/0) isn't settled: at a charge of 0, a further electron may well be held like the one before it, but this method can't show by how much. It isn't known whether the defect can turn negative.", "Counting from the valence-band top, the study from r²SCAN's energies, in the same gap, has (+1/0) at 0.56 eV.", "At a charge of +1, with one unpaired electron, it has 2 Co at 1.97 to 2.09 Å and 1 Bi at 2.36 Å, where Se had 3 Co at 2.45 Å and 1 Bi at 2.76 Å (of which 1 Co is now 3.29 Å away), and lies 0.7 Å off the site.", "At a charge of +1, HSE06 leaves a force of 0.7 eV/Å, net of any in the perfect cell, on an atom, so that state might gain up to some tenths of an eV by relaxing.", "At a charge of +1 the host's own atoms have taken moments in the hybrid, which the runs without spin lack. That can make it far too stable, so these levels and energies can't be trusted.", "These further numbers aren't settled. By HSE06's own states, at +2, +1 and 0, (+1/0) lies 3.05 eV inside the conduction band. A level so far inside a band says little of the defect, since one of its two states is then far from the lowest at its charge.", "The remaining notes are on the crystal's structure and ground state.", "Learned potentials relaxed some other structures of this formula and put them higher, and DFT didn't calculate them, so one may still be lower."], "on_the_method": {"known_error": "This sort of defect wasn't checked systematically, but donors' levels deeper than 0.1 eV were 0.3 eV from measured ones on average, and anion vacancies' 0.5 eV."}}, "run_times": {"this_property": ["Our DFT code, HSE06 single point with band energies (12 atoms, 54 k-points, bands at 3 k-points): 2.3 min on 16 vCPUs (Intel Xeon).", "Our DFT code, HSE06 single point (12 atoms, 54 k-points): 58 s on 16 vCPUs (Intel Xeon).", "Our DFT code, r²SCAN single point with band energies (12 atoms, 5×5×5 k-mesh, bands at 4 k-points): 24 s on 4 vCPUs (Intel Xeon).", "Our DFT code, r²SCAN DFPT permittivity and Born charges with their ground state (12 atoms, 32 k-points): 28 min on 4 vCPUs (Intel Xeon).", "Our DFT code, r²SCAN DFPT Γ-point phonons with their ground state (12 atoms, 32 k-points): 23 min on 16 vCPUs (Intel Xeon).", "pydefect, finite-size charge corrections, 20 runs: 1 to 3 s each on 4 vCPUs (AMD EPYC), summing to 47 s.", "Its runs, timed or not, include those on the perfect crystal, and the semilocal search for the defect's structures."]}}